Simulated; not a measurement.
{"formula": "La2Ir3ZnSn4", "space_group": "P-4m2", "property": "Bader charges", "method": {"name": "r²SCAN, with Bader's analysis of the density", "program": "our DFT code", "known_error": "In our tests on over 100 crystals, our DFT code's and VASP's mean charges of an element differed by 0.01 e in the median, and by about 0.3 e at most, in perchlorates, where our DFT code's match a calculation with all the electrons."}, "notes": ["Sites are numbered by element in the order of the structure's list, and are given only where an element's atoms differ by 0.05 e or more.", "A Bader charge is not an oxidation state: in a salt it's usually smaller, and in an alloy it also counts how the atoms share the space.", "Our own script averages the atoms' charges, and gives any maximum of the density on a bond between two like atoms of a non-metal or metalloid to those atoms.", "Electrons between the atoms, as in an electride, count as an atom's unless the density has a maximum there.", "The values leave out spin–orbit coupling."], "structure": {"cell": {"a": 4.538, "c": 10.831}, "sites": [["La", "2g", 0, 0.5, 0.2516], ["Ir", "1a", 0, 0, 0], ["Ir", "2g", 0, 0.5, 0.628], ["Zn", "1b", 0.5, 0.5, 0], ["Sn", "1c", 0.5, 0.5, 0.5], ["Sn", "1d", 0, 0, 0.5], ["Sn", "2g", 0, 0.5, 0.8672]], "relaxed_in": "r²SCAN", "starting_structure": "a calculated one from the Alexandria database"}, "values": {"mean_charges_e": {"La": 1.62, "Ir": -1.48, "Zn": 0.03, "Sn": 0.29}, "charges_of_unlike_sites_e": {"Ir1": -1.29, "Ir2": -1.57, "Sn1": 0.5, "Sn2": 0.49, "Sn3": 0.09}, "mean_basin_volumes_Å3": {"La": 22.7, "Ir": 26.2, "Zn": 16.6, "Sn": 20.6}}, "ground_state": {"method": "r²SCAN", "program": "our DFT code", "energy_above_hull_meV_per_atom": 59, "magnetic_order": "none"}, "run_times": {"this_property": ["Our DFT code, r²SCAN single point with Bader charges (10 atoms, 384 k-points): 1.8 min on 4 vCPUs (Intel Xeon)."]}}